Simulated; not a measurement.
{"material": "amorphous W₅₀B₂₆Ta₂₄", "nominal_atomic_percent": {"B": 26.0, "Ta": 24.0, "W": 50.0}, "how_its_cells_were_made": "The learned potential PET-MAD-S 1.6 cooled 6 melts of about 100 atoms (starting temperature 4500 K) at 120 K/ps, with its pressure corrected to DFT's, to 45% of their starting temperature, and then to 300 K in a few ps. VASP, in r²SCAN at one k-point, without spin, then relaxed each glass's atoms and volume at 0 K. So fast a quench leaves more disorder than a real glass has, and the composition may really crystallise or unmix.", "cell": "Number 1 of 6. One cell's values scatter about the glass's.", "atoms_in_the_cell": {"B": 26, "Ta": 24, "W": 50}, "structure": {"method": "A learned potential's quench, relaxed in r²SCAN by VASP.", "cubic_cell_side_angstrom": 11.23, "positions_angstrom": {"B": [[4.28, 10.13, 8.6], [6.74, 2.81, 2.22], [10.97, 10.47, 1.79], [6.88, 9.29, 5.42], [2.55, 4.51, 5.25], [6.7, 7.97, 9.79], [0.35, 2.5, 10.12], [8.1, 8.62, 8.88], [10.12, 8.31, 6.16], [10.35, 11.2, 0.3], [3.71, 5.86, 9.54], [8.53, 2.88, 2.11], [1.18, 9.3, 8.66], [7.21, 4.42, 9.29], [7.21, 0.26, 8.31], [4.81, 1.28, 10.57], [3.47, 2.9, 4.75], [3.48, 10.8, 3.45], [3.32, 1.2, 0.42], [10.78, 3.94, 10.89], [6.82, 6.05, 5.44], [5.07, 4.36, 7.18], [8.1, 2.3, 5.73], [2.48, 9.6, 4.41], [8.06, 8.5, 2.41], [11.13, 6.03, 8.65]], "Ta": [[0.04, 0.1, 9.27], [9.95, 5.95, 6.68], [7.59, 4.42, 6.86], [0.52, 5.48, 4.16], [4.65, 10.3, 5.41], [9.02, 1.69, 7.76], [2.89, 6.86, 4.64], [9.07, 9.6, 4.38], [6.02, 10.37, 10.33], [4.89, 3.71, 9.33], [7.5, 4.04, 0.32], [0.27, 9.14, 11.09], [3.12, 3.03, 7.05], [1.02, 2.75, 4.6], [10.62, 6.2, 10.99], [4.97, 5.91, 2.18], [2.9, 10.39, 10.31], [9.04, 6.57, 4.16], [9.51, 3.63, 4.52], [1.52, 6.64, 1.81], [5.73, 2.47, 5.98], [6.21, 9.42, 7.71], [8.94, 10.14, 7.25], [5.15, 1.61, 3.48]], "W": [[1.09, 3.54, 1.12], [0.46, 8.24, 4.42], [2.59, 2.03, 9.8], [0.32, 10.14, 6.54], [5.08, 7.69, 6.04], [1.95, 9.63, 2.07], [10.03, 4.64, 1.94], [1.08, 0.8, 0.63], [9.59, 2.05, 11.2], [5.01, 0.9, 8.22], [8.68, 10.49, 1.49], [6.13, 8.36, 1.01], [6.56, 7.59, 3.87], [6.57, 10.28, 3.23], [7.12, 0.27, 5.95], [2.48, 0.11, 7.77], [8.54, 8.28, 11.15], [4.87, 4.88, 5.05], [4.52, 8.05, 9.38], [5.96, 6.18, 8.1], [2.94, 4.25, 3.01], [0.5, 2.12, 7.61], [10.32, 1.4, 2.47], [8.73, 10.75, 9.94], [4.2, 8.59, 3.04], [6.86, 1.1, 0.92], [0.85, 4.54, 6.86], [0.92, 7.37, 6.9], [2.63, 1.51, 2.58], [4.55, 10.89, 1.38], [3.32, 5.88, 7.36], [10.35, 8.09, 2.11], [7.96, 7.6, 6.65], [0.62, 10.95, 3.83], [8.44, 6.3, 9.21], [5.77, 6.0, 10.79], [7.16, 4.53, 3.48], [3.39, 7.91, 0.48], [10.13, 0.94, 5.42], [2.59, 0.74, 5.31], [7.91, 1.38, 3.65], [7.98, 6.31, 1.6], [1.55, 4.44, 9.41], [9.76, 4.01, 8.99], [1.81, 7.28, 9.61], [7.14, 2.06, 9.68], [3.0, 8.78, 7.32], [3.16, 5.0, 0.27], [4.77, 2.93, 0.9], [10.31, 8.28, 8.67]]}}, "density": {"method": "The volume that VASP's r²SCAN gave after the learned potential's quench.", "known_error": "Against 31 measured amorphous metals it was 3% high on average, and its root-mean-square error in a change was 9%.", "g_per_cm3": 16.2}, "resistivity": {"method": "Calculated by the Kubo–Greenwood formula, in r²SCAN without spin, by our plane-wave PAW DFT code, at 500 eV on a shifted 3×3×3 mesh. The formula's delta function is broadened to a half-width of 0.1 eV at 1/e of its height. The conductivity is averaged over the axes. The structure is VASP's relaxed one, with no thermal motion, so the temperature enters only by the Fermi function. Spin–orbit coupling, localisation beyond the cell, and a real sample's impurities, voids and surfaces are left out.", "known_error": "It narrowly missed our bar on 93 measured amorphous metals with under 40% of Mn, Fe and Co. It was about 10% low on average, and the root-mean-square error of the logarithm was 26% (32% among films), against 53% for one constant. By a split made afterwards, the 71 that are based on transition metals give 21% against 28%, with 83% of clearly different pairs in the right order, where our bar is 85%. All ten that measure over 300 µΩ cm came out at 0.4 to 0.7 of that. Only one of the 93 held nitrogen, and none was a boride or phosphide of an early transition metal.", "at_300_k_microohm_cm": 171.0, "at_other_broadenings_microohm_cm": {"0.05 eV": 187.0, "0.2 eV": 175.0, "0.4 eV": 165.0}, "notes_on_the_results": {"cautions": ["Among the checked alloys that were calculated at 100 to 200 µΩ cm, one constant did as well as this method (22%), so a small difference from another such alloy may not be real."]}}, "density_of_states": {"method": "Our sums over the same levels, in r²SCAN without spin, by our plane-wave PAW DFT code, each broadened by exp(−x²/s²) with s = 0.15 eV, and counting both spins.", "known_error": "It wasn't checked against measurements. A measured Sommerfeld coefficient is larger than the bare one, by the electrons' coupling to vibrations and spins.", "at_the_fermi_level_per_ev_and_atom": 0.48}, "run_times": ["r²SCAN ground state and Kubo–Greenwood sums in our DFT code (100 atoms): 182 s on 16 vCPUs (AMD EPYC)."]}